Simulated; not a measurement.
{"formula": "Mg4Mo2O9", "space_group": "C2/c", "property": "band gap", "method": {"name": "HSE06, without phonons or spin–orbit coupling", "program": "dft", "known_error": "In our one test on a magnet of a 4d or 5d metal HSE06's gap was about 2 eV wider than the measured one, and in 44 magnetic insulators of 3d metals it missed by 0.7 eV on average."}, "notes": ["Those differ slightly, which adds to the error of any difference between the runs, and can by itself fail a check.", "The least direct gap is taken within one spin.", "HSE06's band edges were sought on its k-mesh, at points where the ground state's bands lie at or near their edges, and where its own levels pointed to a narrower gap. So a place that symmetry doesn't fix is usually taken from those bands, and is only rough.", "An atomic sphere holds only a third to three quarters of a 4d or 5d ion's spin.", "Coordinates of k are in the reciprocal axes of the conventional cell.", "The remaining notes are on the crystal's structure and ground state.", "The gap in r²SCAN+U may be too narrow, but a U on Mo or W can also open a gap in a crystal that is really a metal.", "r²SCAN+U can choose the wrong magnetic order, or give one to a crystal that really has none.", "A U can give moments to a compound with one d electron that really has none, as it does the metal SrVO₃, and VO₂, whose ions really pair."], "caution": "Some of these results are doubtful; see the notes after them.", "values": {"band_gap_eV": 1.83, "gap_type": "indirect", "valence_top_at": "Γ", "conduction_bottom_at": "near k = (0.04, 0.63, 0.33)", "least_direct_gap_eV": 1.91, "least_direct_gap_at": "Γ", "sizes_of_the_largest_moments_within_atomic_spheres_μB": {"Mo": 0.47}}, "structure": {"cell": {"a": 8.921, "b": 5.126, "c": 13.959, "beta": 90.92}, "sites": [["Mg", "8f", 0.1617, 0.0063, 0.4821], ["Mg", "8f", 0.1657, 0.0009, 0.6895], ["Mo", "8f", 0.0011, 0.4944, 0.644], ["O", "4e", 0, 0.7945, 0.25], ["O", "8f", 0.0233, 0.1686, 0.082], ["O", "8f", 0.1429, 0.3561, 0.2488], ["O", "8f", 0.1661, 0.3187, 0.5863], ["O", "8f", 0.1669, 0.3619, 0.9134]], "relaxed_in": "r²SCAN+U (U = 2.7 eV on Mo)", "starting_structure": "a calculated one from the Alexandria database"}, "ground_state": {"method": "r²SCAN+U", "program": "dft", "energy_above_hull_meV_per_atom": 41, "band_gap_eV": 1.45, "magnetic_order": "ferromagnetic"}, "notes_on_the_results": {"notes": ["Both edges belong to the majority spin.", "HSE06 can hold up moments and open a false gap in a compound of a 4d or 5d metal that is really a metal, as many ruthenates and molybdates are.", "The remaining notes are on the crystal's structure and ground state.", "A U works against bonds between atoms of Mo or W, and favours moments in their place: in our tests with r²SCAN, it removed the pairs of MoO₂'s measured structure, and took the real La₂Mo₂O₇ from 9 to 67 meV per atom above the hull. Here such atoms have moments and lie near enough to bond, so those moments, the structure and any gap may be false, and the crystal may seem more stable than it is."]}, "run_times": {"this_property": ["HSE06 single point with band energies (30 atoms, 30 k-points, bands at 7 k-points, spin-polarised): 85 s on 16 vCPUs (AMD EPYC).", "PBEsol+U single point, 2 runs (30 atoms, 9 k-points, spin-polarised): 9 to 12 s each on 4 vCPUs (AMD EPYC).", "PBEsol+U search for the lowest filling of the orbitals (30 atoms, 9 k-points, spin-polarised, light settings): 1.8 min on 4 vCPUs (AMD EPYC).", "HSE06 single point with band energies (30 atoms, 30 k-points, bands at 7 k-points, spin-polarised): 8.4 min on 16 vCPUs (AMD EPYC).", "Together these used 2.8 vCPU-hours."]}}